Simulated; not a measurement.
{"formula": "Sr2AgN", "space_group": "R3m", "property": "Bader charges", "method": {"name": "r²SCAN+rVV10, with Bader's analysis of the density", "program": "our DFT code", "known_error": "In our tests on over 100 crystals, our DFT code's and VASP's mean charges of an element differed by 0.01 e in the median, and by about 0.3 e at most, in perchlorates, where our DFT code's match a calculation with all the electrons."}, "notes": ["A Bader charge is not an oxidation state: in a salt it's usually smaller, and in an alloy it also counts how the atoms share the space.", "Our own script averages the atoms' charges, and gives any maximum of the density on a bond between two like atoms of a non-metal or metalloid to those atoms."], "caution": "The crystal's structure or ground state is in some doubt; see the notes after the results.", "structure": {"cell": {"a": 3.831, "c": 22.981}, "sites": [["Sr", "3a", 0, 0, 0], ["Sr", "3a", 0, 0, 0.215], ["Ag", "3a", 0, 0, 0.441], ["N", "3a", 0, 0, 0.6069]], "relaxed_in": "r²SCAN+rVV10", "starting_structure": "a calculated one from the Alexandria database"}, "values": {"mean_charges_e": {"Sr": 1.36, "Ag": -0.78, "N": -1.94}, "mean_basin_volumes_Å3": {"Sr": 19.8, "Ag": 36.7, "N": 21.2}}, "ground_state": {"method": "r²SCAN+rVV10", "program": "our DFT code", "energy_above_hull_meV_per_atom": 64, "magnetic_order": "none"}, "notes_on_the_results": {"notes": ["The remaining notes are on the crystal's structure and ground state.", "Another structure of this formula, one built by analogy in space group Cmcm, lies 50 meV per atom below the crystal.", "In r²SCAN+rVV10, a gap as narrow as this crystal's is often half the real one, or less."]}, "run_times": {"this_property": ["Our DFT code, r²SCAN+rVV10 single point with Bader charges (4 atoms, 400 k-points): 17 s on 4 vCPUs (Intel Xeon)."]}}